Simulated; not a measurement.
{"formula": "LiY4ZnAl2", "space_group": "R-3m", "property": "relaxed structure and formation energy", "method": {"name": "r²SCAN", "program": "dft", "known_error": "On alloys and other crystals with few anions or none in our tests, it missed measured formation enthalpies by 0.05 eV per atom and volumes by 1.5% on average. Its competing phases and elements may have used any of our builds. Put on one zero, their energies agreed within 0.13 meV per atom in nine of ten, but about one magnetic run in fifty ended in another state."}, "notes": ["A learned potential took the relaxation's first steps, and DFT finished it. No distortion of lower symmetry was looked for, except any that an order of spins or orbitals brings, so the crystal may be unstable against one.", "The hull is built from a list of measured and predicted phases of these elements, in the same method. Most of those were relaxed by a learned potential and then loosely by DFT, which in a few left the potential's cell as it was.", "In our tests the cohesive energies of 22 transition metals missed by 0.4 eV per atom on average, and a compound carries its elements' errors in proportion.", "The states at the Fermi level are averaged over about 0.1 eV.", "A label such as Y1 counts that element's sites, in the structure's order.", "Our list of phases has no other structure of this formula, so none was compared."], "structure": {"cell": {"a": 5.123, "c": 25.139}, "sites": [["Li", "3a", 0, 0, 0], ["Y", "6c", 0, 0, 0.1279], ["Y", "6c", 0, 0, 0.3781], ["Zn", "3b", 0, 0, 0.5], ["Al", "6c", 0, 0, 0.2538]], "relaxed_in": "r²SCAN", "before_relaxation": {"source": "a calculated one from the Alexandria database", "space_group": "R-3m", "cell": {"a": 5.132, "c": 25.126}, "sites": [["Li", "3a", 0, 0, 0], ["Y", "6c", 0, 0, 0.1274], ["Y", "6c", 0, 0, 0.3777], ["Zn", "3b", 0, 0, 0.5], ["Al", "6c", 0, 0, 0.2534]]}}, "values": {"formation_energy_eV_per_atom": -0.357, "energy_above_hull_meV_per_atom": 0, "cohesive_energy_eV_per_atom": 3.7, "band_gap_eV": 0.0, "states_at_fermi_level_per_eV_per_atom": 0.74, "unenhanced_sommerfeld_coefficient_mJ_per_K2_per_mol_of_atoms": 1.74, "density_g_per_cm3": 4.2, "volume_Å3_per_atom": 23.81, "magnetic_order": "none", "dimensions_of_bonding": 3, "is_polar": false, "nearest_neighbours_Å": {"Y–Zn": 3.06, "Y–Al": 3.08, "Li–Y": 3.17}, "neighbours": {"Li": "8 Y (6 at 3.17 and 2 at 3.21 Å)", "Y1": "3 Zn at 3.11 Å, 4 Al (1 at 3.17 and 3 at 3.20 Å), 1 Li at 3.21 Å and 6 Y (3 at 3.54 and 3 at 3.62 Å)", "Y2": "1 Zn at 3.06 Å, 4 Al (3 at 3.08 and 1 at 3.13 Å), 3 Li at 3.17 Å and 6 Y (3 at 3.62 and 3 at 3.72 Å)", "Zn": "8 Y (2 at 3.06 and 6 at 3.11 Å) [cube]", "Al": "8 Y at 3.08 to 3.20 Å"}, "shortest_distances_of_other_pairs_Å": {"Li–Al": 3.57, "Zn–Al": 3.68}, "lowest_mixture_of_other_formulas": [{"formula": "LiY4Al3", "space_group": "I4/mmm", "share_of_atoms": 0.5, "formation_energy_eV_per_atom": -0.374, "structure_is_from": "Alexandria"}, {"formula": "YZn", "space_group": "Pm-3m", "share_of_atoms": 0.25, "formation_energy_eV_per_atom": -0.385, "structure_is_from": "the Materials Project"}, {"formula": "LiY2Al", "space_group": "Fm-3m", "share_of_atoms": 0.25, "formation_energy_eV_per_atom": -0.264, "structure_is_from": "the Materials Project"}], "energy_above_that_mixture_meV_per_atom": -8}, "notes_on_the_results": {"notes": ["The formation energy is relative to bcc Li, hcp Y (ferromagnetic in r²SCAN, unlike the real metal; the moments lower that metal by about 40 meV per Y atom), hcp Zn and fcc Al.", "The relaxed crystal is itself among the listed phases, one from Alexandria.", "No lower state came from starting with parallel or opposed spins."]}, "run_times": {"relaxation_and_ground_state": ["The learned potential PET-MAD, first guess at the structure, which DFT may not use (8 atoms): 11 s on 4 vCPUs (AMD EPYC).", "r²SCAN single point, 9 runs (8 atoms): from 7 s (196 k-points, light settings) to 19 s (49 k-points, spin-polarised) on 4 vCPUs (Intel Xeon), summing to 1.8 min.", "r²SCAN single point, 2 runs (16 atoms, 98 k-points, spin-polarised, light settings): 3 to 11 s each on 16 vCPUs.", "r²SCAN relaxation (8 atoms, 242 k-points, 4 steps): 10 s on 16 vCPUs (Intel Xeon).", "r²SCAN single point with band energies (8 atoms, 256 k-points, bands at 150 k-points): 12 s on 16 vCPUs (Intel Xeon).", "Together these used 17 vCPU-minutes."]}}